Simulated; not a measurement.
{"what": "The passage of one Zn atom through monolayer 1T-TiS₂ with no defect.", "series": ["Metals through monolayer 1T-TiS₂ with no defect (the metal changes)", "Zn through openings in monolayer 1T-TiS₂ (the opening changes)", "Zn through sheets with no defect (the sheet changes)"], "method": "Plane-wave PAW DFT in our DFT code, with a smooth cutoff about 360 eV, Gaussian smearing of 0.05 eV, a dipole correction and a search for lower electronic states at each minimum and top. Structures, and every value that names no other method, are from r²SCAN+rVV10 on a shifted 2×2 k-mesh, at its own lattice constant. The values of HSE06+rVV10, rev-vdW-DF2, RPBE are single points at those structures, and not their own minima or saddles. HSE06's rVV10 has our DFT code's own fitted damping. RPBE has no dispersion. Each value under energies includes the change that r²SCAN+rVV10 gave on a shifted 4×4 k-mesh. The periodic cell is neutral, with one guest, and the sheet free-standing, with no substrate, metal film or field. Energies are static, with no zero-point or thermal terms, and with collinear spin and no spin–orbit coupling.", "search": "The learned potential PET-MAD-S 1.6 proposed the structures: it dropped the atom on up to ten spots of each face (or of one, where they're alike) and put it at 16 random places in the sheet, all within 2.3 Å of the cell's middle, and relaxed 10 ways through, of which 3 had their minima relaxed in DFT. The minima and tops given here were then relaxed in r²SCAN+rVV10, with every atom free and the cell fixed, the tops by a climbing elastic band. The atom was also dropped on any of the usual sites that those lacked in r²SCAN+rVV10 itself. The path is the lowest over all those hops, which may be joined through copies by symmetry. Hops that looked far lower than the highest weren't climbed. No path was tried on which the atom stays behind in place of one of the sheet's, so a lower route may exist. The landings and the path were chosen on the coarser k-mesh. In choosing the deepest minimum, one more within 0.15 eV of the lowest was also compared on the finer one.", "lab_check": "The barriers are unchecked, as we found no measured one for a metal's passage through a known opening. Against related measurements, mostly on supported sheets or bulk crystals, r²SCAN+rVV10 missed two of our marks. Taking a top under the free atom's energy plus 0.3 eV as passable, it gave 4 of 5 reported outcomes (3 of them inferred with DFT's help), but not the only one that was blocked, Au at bilayer silica. For K on graphene it gave a binding 46% (0.46 eV) stronger, and a height just over 7% lower, than those on graphite, against marks of 25% and 7%. It met our marks on 6 bond lengths in graphene's holes (1.2% off on average; 4 are EXAFS fits of N-doped carbon powders) and on adatoms' sites and magnetism (5 of 6 right, but not Co's site).", "known_errors": "The search can miss a lower path or minimum. A second one, with other random starts and twice the effort, moved 5 of 58 random cases' barriers by over 0.1 eV: one down by 0.4 eV (53%), and four up by 8 to 14%. Another learned potential led DFT to a barrier over 0.1 eV lower in 2 of 27 (by 4 to 5%), and to such a deeper minimum in 1 of 28 (by 7% of its binding). Cells about twice as large moved 10 barriers by 0.05 eV on average (1.5% of their mean, but 45% of the smallest), and their binding energies by up to 7%, though the cases that depend most on the k-mesh weren't among them. In 4 cases VASP, on the same structures, differed by up to 0.02 eV in the barrier (at most 8%) and up to 0.13 eV in the binding energy (29% of that one).", "definitions": "A minimum counts if the guest has pulled none of the sheet's atoms from its place, or else only where no other was found. A landing is the lowest such one that an atom dropped from that side relaxed into, which can lie within the sheet, or at which the proposed paths stopped at over 1.9 Å from the middle on that side, if the way from there has the same top. A barrier is the path's top over that landing, so it leaves out the energy to get away again afterwards. The binding energy is the free atom's and the empty sheet's, less that of the deepest minimum that counts, which needn't lie on the path. A height is over the sheet's middle plane, as that lies about the atom. The solid metal is hcp Zn.", "empty_sheet": {"cell": "Ti16S32", "unstrained_lattice_constant_A": 3.411, "faces_are_alike": true, "widest_straight_channel_radius_to_the_nuclei_A": 1.14, "cell_moment_muB": {"r²SCAN+rVV10": 0.0, "HSE06+rVV10": 0.0, "rev-vdW-DF2": 0.0, "RPBE": 0.0}, "work_function_of_the_upper_face_eV": 5.98}, "free_atom_moment_muB": {"r²SCAN+rVV10": 0.0, "HSE06+rVV10": 0.0, "rev-vdW-DF2": 0.0, "RPBE": 0.0}, "energies": {"barrier_from_above_eV": {"r²SCAN+rVV10": 2.27, "HSE06+rVV10": 2.09, "rev-vdW-DF2": 2.13, "RPBE": 2.12}, "binding_energy_eV": {"r²SCAN+rVV10": 1.14, "HSE06+rVV10": 0.7, "rev-vdW-DF2": 0.63, "RPBE": 0.24}, "top_over_the_free_atom_eV": {"r²SCAN+rVV10": 1.13, "HSE06+rVV10": 1.39, "rev-vdW-DF2": 1.5, "RPBE": 1.88}, "deepest_minimum_over_the_solid_metal_eV": {"r²SCAN+rVV10": 0.55}, "top_over_the_solid_metal_eV": {"r²SCAN+rVV10": 2.81}}, "agreement": {"barrier_from_above": "The 4 functionals span 0.18 eV (8% of r²SCAN+rVV10's value), and agree on the sign.", "binding_energy": "The 4 functionals span 0.90 eV (79% of r²SCAN+rVV10's value), and agree on the sign.", "top_over_the_free_atom": "The 4 functionals span 0.75 eV (66% of r²SCAN+rVV10's value), and agree on the sign."}, "rates": {"about": "log₁₀ of the passages a second of an atom at the upper landing, by Arrhenius's law with an assumed, and not calculated, attempt frequency of 10¹³ per second. It leaves out getting away on the far side, and the atom's leaving by easier ways.", "at_100_C": {"r²SCAN+rVV10": -17.7, "HSE06+rVV10": -15.2, "rev-vdW-DF2": -15.8, "RPBE": -15.6, "spread_in_decades": 2.4}, "at_400_C": {"r²SCAN+rVV10": -4.0, "HSE06+rVV10": -2.6, "rev-vdW-DF2": -2.9, "RPBE": -2.9, "spread_in_decades": 1.3}}, "landing_from_above": {"height_A": 2.29, "nearest_neighbours_A": {"S": [2.21, 2.21, 2.21]}, "guest_hirshfeld_moment_muB": 0.01, "guest_bader_charge_e": 0.97, "largest_move_of_a_sheet_atom_A": 0.14, "cell_moment_muB": {"r²SCAN+rVV10": 0.98, "HSE06+rVV10": 1.0, "rev-vdW-DF2": 0.0, "RPBE": 0.77}, "about_the_moments": "On the finer k-mesh r²SCAN+rVV10 gives the cell 0.29 μB, so these moments, and the splitting of any levels, come partly from the coarser one.", "work_function_of_the_upper_face_eV": 5.25}, "top_of_the_path": {"height_A": -0.0, "nearest_neighbours_A": {"S": [2.21, 2.21], "Ti": [2.48, 2.48]}, "guest_hirshfeld_moment_muB": 0.01, "guest_bader_charge_e": 0.74, "sheet_bonds_opened": ["S–Ti from 2.45 to 3.99 Å", "S–Ti from 2.45 to 3.99 Å"], "largest_move_of_a_sheet_atom_A": 1.0, "cell_moment_muB": {"r²SCAN+rVV10": 1.84, "HSE06+rVV10": 0.0, "rev-vdW-DF2": 1.2, "RPBE": 1.32}, "about_the_moments": "On so coarse a k-mesh a hybrid can give a sheet with little or no gap a false moment.", "work_function_of_the_upper_face_eV": 5.63, "energy_of_bending_the_sheet_alone_eV": 3.51}, "path": {"about": "From above to below, in r²SCAN+rVV10, without the finer mesh. Energies count from the landing from above, and the images' include the smearing's entropy.", "steps": [{"minimum_eV": 0.0, "height_A": 2.29, "nearest_neighbours_A": {"S": [2.21, 2.21, 2.21]}}, {"hop": "climbed", "top_eV": 2.27, "images_height_A": [2.29, 1.88, 1.27, 0.78, -0.0, -0.73, -1.17, -1.87, -2.29], "images_eV": [0.0, 0.31, 0.82, 1.52, 2.27, 1.56, 0.93, 0.31, 0.0], "images_cell_moment_muB": [1.0, 1.1, 1.8, 1.9, 1.8, 2.0, 2.0, 1.1, 1.0]}, {"minimum_eV": 0.0, "height_A": -2.29, "nearest_neighbours_A": {"S": [2.21, 2.21, 2.21]}}], "higher_paths_tops_eV": [2.4]}, "structures": {"about": "Cartesian positions in Å, from r²SCAN+rVV10, of the guest and of 24 of the sheet's atoms about its way.", "cell": [[13.645, 0.0, 0.0], [-6.822, 11.817, 0.0], [0.0, 0.0, 17.0]], "empty": ["Ti -0.84 1.50 0.00", "S 0.86 0.50 1.41", "S -0.86 -0.50 -1.41", "S -0.86 3.44 1.41", "S -2.55 2.47 -1.41", "Ti 0.84 -1.50 0.00", "S 2.55 -2.47 1.41", "S 0.86 -3.44 -1.41", "Ti 2.54 1.45 0.00", "S 4.26 0.49 1.41", "S 2.56 -0.49 -1.41", "Ti 0.87 4.46 0.00", "S 2.56 3.45 1.41", "S 0.85 2.45 -1.41", "Ti 4.28 -1.45 0.00", "S 4.27 2.47 -1.41", "S -4.27 -2.47 1.41", "Ti -4.28 1.45 0.00", "S -2.56 0.49 1.41", "S -4.26 -0.49 -1.41", "Ti -0.87 -4.46 0.00", "Ti -2.54 -1.45 0.00", "S -0.85 -2.45 1.41", "S -2.56 -3.45 -1.41"], "landing_from_above": ["Zn -0.85 -0.49 2.31", "Ti -0.85 1.56 -0.07", "S 0.92 0.53 1.47", "S -0.85 -0.50 -1.35", "S -0.85 3.45 1.40", "S -2.58 2.46 -1.40", "Ti 0.92 -1.52 -0.07", "S 2.56 -2.46 1.40", "S 0.85 -3.46 -1.40", "Ti 2.66 1.53 -0.01", "S 4.27 0.49 1.42", "S 2.57 -0.48 -1.40", "Ti 0.86 4.46 -0.01", "S 2.56 3.46 1.42", "S 0.87 2.46 -1.40", "Ti 4.29 -1.48 -0.01", "S 4.28 2.47 -1.42", "S -4.27 -2.46 1.40", "Ti -4.37 1.54 -0.01", "S -2.63 0.53 1.48", "S -4.27 -0.48 -1.40", "Ti -0.85 -4.55 -0.01", "Ti -2.63 -1.51 -0.08", "S -0.85 -2.54 1.47", "S -2.54 -3.46 -1.40"], "top_of_the_path": ["Zn 0.00 0.00 0.00", "Ti -1.03 2.13 0.76", "S 0.78 0.85 1.88", "S -0.78 -0.85 -1.88", "S -0.90 3.99 1.90", "S -2.43 2.53 -1.12", "Ti 1.03 -2.13 -0.75", "S 2.43 -2.53 1.12", "S 0.90 -3.99 -1.90", "Ti 2.54 1.60 0.38", "S 4.26 0.41 1.50", "S 2.50 -0.35 -1.35", "Ti 0.89 4.65 0.15", "S 2.61 3.61 1.62", "S 0.65 2.46 -0.95", "Ti 4.21 -1.47 -0.04", "S 4.16 2.44 -1.24", "S -4.15 -2.44 1.24", "Ti -4.21 1.47 0.04", "S -2.50 0.35 1.34", "S -4.26 -0.41 -1.50", "Ti -0.89 -4.66 -0.15", "Ti -2.54 -1.60 -0.38", "S -0.66 -2.46 0.95", "S -2.61 -3.61 -1.62"]}, "run_times": ["relaxation with r²SCAN+rVV10 in our DFT code (3 atoms): 6 s on 8 vCPUs (AMD EPYC).", "starting structures, relaxed by the learned potential PET-MAD-S 1.6 (48 atoms): 31 s on 4 vCPUs (AMD EPYC).", "r²SCAN+rVV10 relaxations in our DFT code, with searches for lower electronic states, 8 runs (48 to 49 atoms): 81 to 493 s each on 16 vCPUs (AMD EPYC, Intel Xeon).", "a search for resting places and paths, by the learned potential PET-MAD-S 1.6 (49 atoms): 481 s on 8 vCPUs (AMD EPYC).", "r²SCAN+rVV10 climbing elastic band in our DFT code, with a search for lower electronic states at its top, 3 runs (49 atoms): 776 to 1,161 s each on 16 vCPUs (Intel Xeon).", "single points in our DFT code, with searches for lower electronic states, by r²SCAN+rVV10, rev-vdW-DF2, RPBE, 5 runs (1 to 49 atoms): 23 to 980 s each on 16 vCPUs (AMD EPYC, AMD EPYC 9755, Intel Xeon).", "HSE06+rVV10 single point in our DFT code, started from r²SCAN+rVV10's, with searches for lower electronic states, 2 runs (49 atoms): 60 to 74 s each on one H100.", "single points in our DFT code, with searches for lower electronic states, by r²SCAN+rVV10 (48 atoms): 184 s on 16 vCPUs (AMD EPYC).", "HSE06+rVV10 single point in our DFT code, started from r²SCAN+rVV10's, with searches for lower electronic states, 2 runs (1 to 48 atoms): 18 to 27 s each on one H200.", "r²SCAN+rVV10 relaxation of the solid metal in our DFT code (2 atoms): 17 s on 8 vCPUs (AMD EPYC)."]}